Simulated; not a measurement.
{"material": "amorphous Si₈₃Al₁₂Ti₅ oxide", "family": "silicate, aluminate and oxynitride glasses", "design": {"Al": 12, "Mg": 0, "Sr": 0, "La": 0, "Y": 0, "Sc": 0, "Ta": 0, "Ti": 5, "nitrogen": 0}, "nominal_atomic_percent": {"Si": 28.23, "Al": 4.08, "Ti": 1.7, "O": 65.99}, "method": "A learned potential (a NEP fitted to r²SCAN) cooled 16 melts of about 400 atoms from 4010 K at 7 K/ps in LAMMPS. Anions were kept from pairing in the melts, and any percentage of N in the name is of the anions. The densities and neighbours are the potential's, at 300 K, over the 16 that stayed amorphous. The mean coordination counts the anions around a cation, which lie within 2.4 Å of Al, 2.1 Å of Si and 2.55 Å of Ti. The neighbours are counted in the same way. The rest are means over small cells, which the potential quenched faster. r²SCAN in the DFT code relaxed the atoms without spin, in a cell whose volume the potential had set, and HSE06 was run on the result. A gap lies between a cell's highest filled and lowest empty levels at Γ, so tail and defect states count. The formation energy is from the elements' crystals and O₂ and N₂ molecules, with no correction. The quench is many orders of magnitude faster than any real melt's, and the glass has no hydrogen or pores, so a deposited film may be denser or lighter. This composition may crystallise or unmix when it is really melted.", "check_against_measurements": {"summary": "This method's density was compared with 56 measurements on bulk silicate, aluminate and oxynitride glasses, of which 23 were new after the potential's last refit. It was 4% low on average and 11% low at worst, in the only glass with Ta, and a change between two glasses was off by 3.7% (root mean square). Only one glass had Ti, and every one with nitrogen also had Mg, Sr, Sc, Y or La. The number density is the same quantity over the known mean mass, so it has the same errors. No deposited film was compared, and nor was any gap, formation energy or coordination number.", "properties": {"density": {"bar": "met", "least_change_taken_as_resolved": "8%"}, "number density": {"bar": "met", "least_change_taken_as_resolved": "8%"}}}, "density_g_per_cm3": {"mean": 2.241, "standard_error": 0.009}, "atoms_per_nm3": {"mean": 66.135, "standard_error": 0.269}, "mean_coordination": {"mean": 4.021, "standard_error": 0.003}, "formation_energy_ev_per_atom": {"mean": -2.934, "standard_error": 0.004}, "r2scan_gap_ev": {"mean": 3.826, "standard_error": 0.3}, "hse06_gap_ev": {"mean": 5.174, "standard_error": 0.27}, "each_glass_density_g_per_cm3": [2.21, 2.246, 2.242, 2.23, 2.221, 2.217, 2.173, 2.253, 2.252, 2.279, 2.301, 2.261, 2.199, 2.264, 2.301, 2.205], "neighbours": {"Al": {"O": {"number": 4.008, "distance_angstrom": 1.782}}, "Si": {"O": {"number": 3.999, "distance_angstrom": 1.625}}, "Ti": {"O": {"number": 4.409, "distance_angstrom": 1.891}}}, "small_cells": {"asked": 6, "relaxed": 6, "with_hse06": 6, "whose_relaxation_ended_early": 0, "with_crystalline_order": 0}, "run_times": ["a learned potential's quench at 7 K/ps in LAMMPS, 4 melts to a run, 4 runs (400 atoms): 3,993 to 4,587 s each on 4 vCPUs (AMD EPYC).", "a learned potential's quench of 6 small cells in LAMMPS (82 atoms): 355 s on 4 vCPUs (AMD EPYC).", "r²SCAN relaxation, 6 runs (79 to 82 atoms): 27 to 50 s each on 16 vCPUs (AMD EPYC, Intel Xeon).", "r²SCAN single point, 6 runs (79 to 82 atoms): 6 to 11 s each on 16 vCPUs (AMD EPYC, Intel Xeon).", "HSE06 single point, 6 runs (79 to 82 atoms): 14 to 24 s each on 16 vCPUs (AMD EPYC, Intel Xeon)."]}